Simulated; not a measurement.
{"series": "Cl in place of O in the middle of the oxide, for monoclinic HfO₂ between electrodes, by the electrode", "what_changes": "the electrode", "about": "These values are gathered from the members' own records, and the series may have further members that aren't given here. A pair of members is compared in the methods that have both. The methods disagree on it if two put it in opposite orders, each by more than any stated margin, and it's otherwise too close to tell if one is within that margin. Signs are counted likewise. A percentage is null where the mean size is within the margin. Agreement between methods doesn't show that they're right.", "quantities": [{"quantity": "the formation energy at the electrode's Fermi level, with atoms from their elements, in eV", "methods_and_checks": ["Plane-wave PAW DFT, with waves that fade out about a cutoff of 510 eV and end at 561, a shifted 2×2×1 k-mesh and 0.2 eV of Gaussian smearing, extrapolated to none. The meta-GGA r²SCAN relaxed all the atoms, and so did the screened hybrid HSE06 for a defect that was put over 3.5 Å into the oxide. The other values, with the meta-GGA LAK's and the GGA PBEsol's, are single points on r²SCAN's structures. Each functional's last run had a search for lower electronic states, and a free spin unless a note says otherwise. A hybrid gives the oxide the widest gap of these, and is the least suited to the metal. Against 10 measured barriers for electrons, in stacks with stoichiometric interfaces, HSE06 was 1.34 eV off on average (42% of their size), mostly too low. That failed our check, as it did no better between like cases than predicting no change. Against 8 measured barriers for electrons, in stacks with oxidised interfaces, HSE06 was 0.80 eV off on average (25% of their size), mostly too low. That failed our check, as it did no better between like cases than predicting no change. A defect's shift of the barrier had the measured sign in 9 of 9 cases in HSE06, as a median over sites, though 7 of those medians were under 0.1 eV. No formation energy or size of a shift was checked. The members also differ in their sites' own bonding. Each stack has its own density, of 6 to 11 × 10¹³ defects per cm², and no energy is corrected to a lone defect."], "members": [{"member": "Mo(110) with 5.6 more O per nm², on the oxide's (010) face, 10.1 Å from the electrode's outer plane at interface 1, in the monoclinic HfO₂, where O154 had three Hf", "note": "Its charge state is +1 in HSE06, LAK and r²SCAN.", "HSE06": 5.09, "LAK": 5.44, "r²SCAN": 5.1}, {"member": "Mo(110), on the oxide's (010) face, 9.9 Å from the electrode's outer plane at interface 1, in the monoclinic HfO₂, where O155 had three Hf", "note": "Its charge state is +1 in HSE06, LAK and r²SCAN.", "HSE06": 5.21, "LAK": 5.48, "r²SCAN": 5.2}, {"member": "TiN(001) with 3.7 more O per nm², on the oxide's (010) face, 10.2 Å from the electrode's outer plane at interface 1, in the monoclinic HfO₂, where O198 had three Hf", "note": "Its charge state is +1 in HSE06, LAK and r²SCAN. In HSE06 and r²SCAN the bonding also changed over 5 Å from the defect (5 bonds), which is particular to this model, and the bands' shifts include that dipole. ", "HSE06": 4.77, "LAK": 4.93, "r²SCAN": 4.56}, {"member": "TiN(001) with 7.5 more O per nm², on the oxide's (010) face, 9.6 Å from the electrode's outer plane at interface 1, in the monoclinic HfO₂, where O197 had three Hf", "note": "Its charge state is +1 in HSE06, LAK and r²SCAN.", "HSE06": 4.68, "LAK": 4.97, "r²SCAN": 4.6}, {"member": "TiN(001), on the oxide's (010) face, 10.3 Å from the electrode's outer plane at interface 1, in the monoclinic HfO₂, where O198 had three Hf", "note": "Its charge state is +1 in HSE06, LAK and r²SCAN. The clean oxide has filled states of its own in its gap, 0.6 eV under the Fermi level in r²SCAN. The electrode has drawn O outwards, so that the oxide's outer layers are rebuilt and have O vacancies of their own. ", "HSE06": 5.96, "LAK": 6.24, "r²SCAN": 5.88}, {"member": "Ti₃AlC(001), on the oxide's (001) face, 8.8 Å from the electrode's outer plane at interface 1, in the monoclinic HfO₂, where O180 had three Hf", "note": "Its charge state is +1 in HSE06, LAK and r²SCAN. With a free spin HSE06 makes a false magnet of this electrode (0.12 μB on its average atom), so its values here have no spin. In LAK and r²SCAN the spins of far atoms differ from the clean stack's, which adds noise to that energy.", "HSE06": 5.6, "LAK": 5.68, "r²SCAN": 5.54}], "agreement": {"margin": 0.05, "all methods": {"on_each_member's_sign": {"agree": 6, "disagree": 0}, "on_each_pair's_order": {"agree": 13, "disagree": 0, "too_close_to_tell": 2}}, "LAK against HSE06": {"on_each_member's_sign": {"agree": 6, "disagree": 0}, "on_each_pair's_order": {"agree": 13, "disagree": 0, "too_close_to_tell": 2}, "mean_difference": 0.238, "mean_absolute_difference_as_percent_of_the_mean_size": 4.6, "mean_absolute_difference_in_changes_between_members_as_percent_of_their_mean_size": 19.4}, "r²SCAN against HSE06": {"on_each_member's_sign": {"agree": 6, "disagree": 0}, "on_each_pair's_order": {"agree": 14, "disagree": 0, "too_close_to_tell": 1}, "mean_difference": -0.0717, "mean_absolute_difference_as_percent_of_the_mean_size": 1.4, "mean_absolute_difference_in_changes_between_members_as_percent_of_their_mean_size": 14.8}}}]}